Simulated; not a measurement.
{"formula": "Ag2InGaTe2Se2", "space_group": "C2", "property": "lattice thermal conductivity", "of": {"temperature_K": 600}, "method": {"name": "the phonons' Boltzmann equation with three-phonon, four-phonon and isotope scattering, and wave-like tunnelling between branches, on forces from r²SCAN+rVV10", "program": "The DFT code, phono3py 4.13 and FourPhonon 1.3, with our own scripts for the force constants", "known_error": "In our tests near 300 K, some in PBEsol, crystals that were too anharmonic for this method or had imaginary modes came out at 0.3 to 4 times the measured value."}, "notes": ["In and Ga are ordered here on sites with like surroundings, over which a real sample may mix them at random. The conductivity is the ordered model's. Scattering by disorder is left out, so the disordered alloy's may be several times lower, above all where it mixes unlike masses.", "An element's sites are numbered in the order in which the structure lists them.", "Wavevectors q are in the reciprocal axes of the conventional cell. After ≡ comes the shortest equivalent one.", "The values leave out spin–orbit coupling.", "The remaining notes are on the crystal's structure and ground state.", "r²SCAN+rVV10 puts Cu's and Ag's filled d levels too high, so such a compound's gap is typically 0.6 to 1.1 eV too narrow, and can close.", "With spin–orbit coupling a gap in r²SCAN+rVV10 is usually too narrow, so it needn't be nearer the real one than the gap without."], "caution": "Some of these results are doubtful; see the notes after them.", "values": {"conductivity_W_per_m_K": null}, "structure": {"cell": {"a": 8.83, "b": 11.851, "c": 6.151, "beta": 134.28}, "sites": [["Ag", "2a", 0, 0, 0], ["Ag", "2b", 0, 0.7795, 0.5], ["In", "2a", 0, 0.5123, 0], ["Ga", "2b", 0, 0.2735, 0.5], ["Te", "4c", 0.2356, 0.1477, 0.4864], ["Se", "4c", 0.225, 0.3864, 0.9617]], "relaxed_in": "r²SCAN+rVV10", "starting_structure": "a calculated one from the Materials Project"}, "ground_state": {"method": "r²SCAN+rVV10", "program": "dft", "energy_above_hull_meV_per_atom": 24, "magnetic_order": "none"}, "notes_on_the_results": {"notes": ["The conductivity isn't settled, since in displacements as large as thermal motion's at 600 K the cubic forces are 33.0% of the harmonic ones, and we trust force constants of the lattice at rest only up to 30%. The fitted force constants give no imaginary phonon.", "Its phonons' widths are on average 16.0% of their frequencies, counting none as over 100%, where we trust this perturbation theory only up to 8%. Without four-phonon scattering, whose calculated rates are unsure once they are so high, the mean width would be 9.9%. The solution itself came to 0.35 W/(m K), as a mean over directions. That and the figures below may be far off, and count as no values. In our tests, crystals that were too anharmonic mostly came out at 0.4 to 0.9 times their measured conductivities, but CuI at 4 times. The force constants were fitted to the forces in 178 randomly displaced supercells, with Born charges found by perturbation theory with r²SCAN.", "By direction, the solution came to 0.37 W/(m K) along a, 0.31 along b and 0.35 along c, and its principal values are 0.31, 0.35 and 0.39. The lowest lies along b.", "The heat capacity is 1.43 MJ/(m³ K). In displacements as large as classical thermal motion's, the cubic forces are 33% of the harmonic ones. The strongest bonds set that figure, which says little of a loosely held atom. Over all the modes, most of which carry little heat, the phonons' widths are on average 16.0% of their frequencies, and would be 9.9% without four-phonon scattering. Four-phonon collisions make 44% of the scattering of those that carry the heat.", "Half of the heat is carried by phonons below 30 cm⁻¹, and nine tenths below 85, in a spectrum that reaches 240. Half is carried by free paths of over 2.2 nm, in modes that hold 1.5% of the heat capacity. Half is carried by phonons that are faster than 1.4 km/s, and half by those that live longer than 1.5 ps. These medians follow whichever modes still carry the heat, so more scattering can raise them.", "By frequency, in steps of 20 cm⁻¹ from zero, the shares of the heat are 36, 25, 13, 13, 6 and 2%, with 5% above 120. By branch, counted from the lowest at each wavevector, the first 6 carry 26, 16, 6, 7, 10 and 4%, and the other 18 together 31%.", "These are the 8 modes with the largest shares of the heat on this mesh of 1,386 wavevectors, each with its number of equivalent wavevectors, its frequency, speed and lifetime, and their joint share: branch 1 at q = (7/99, 0, −1/11), ×2, 4 cm⁻¹, 2.1 km/s, 25 ps, 3.2%; branch 1 at q = (1/9, 1/7, 0), ×4, 9 cm⁻¹, 1.4 km/s, 24 ps, 2.4%; branch 2 at q = (1/9, 0, 0), ×2, 11 cm⁻¹, 1.8 km/s, 21 ps, 2.2%; branch 1 at q = (7/99, 1/7, −1/11), ×4, 7 cm⁻¹, 1.4 km/s, 22 ps, 1.8%; branch 1 at q = (2/11, 1/7, −1/11), ×4, 9 cm⁻¹, 1.5 km/s, 16 ps, 1.7%; branch 2 at q = (7/99, 0, −1/11), ×2, 10 cm⁻¹, 1.7 km/s, 20 ps, 1.6%; branch 1 at q = (1/9, 0, 0), ×2, 9 cm⁻¹, 1.5 km/s, 18 ps, 1.3%; branch 1 at q = (2/11, 0, −1/11), ×2, 8 cm⁻¹, 1.5 km/s, 20 ps, 1.2%. The modes nearest Γ also stand for the longer waves that the mesh misses, so their shares, and those of the lowest frequencies, depend on the mesh. The four-phonon rates are sampled at random, so the lifetime and share of a mode that is scattered mostly that way can be far off.", "It would be 61% higher without four-phonon scattering, the same with one isotope of each element, and 1% lower by relaxation times, which treat every collision as resisting the flow. Tunnelling between modes gives 49% of it, or 0.17 W/(m K), which is left out of the shares of the heat above. Our own correction for the longest sound waves, which phono3py's mesh samples poorly, gives 5% of the conductivity. In grains of 100 nm, whose walls scatter every phonon, it is 0.33 W/(m K), or 94% as much. Of the heat in those grains, tunnelling aside, half is carried below 34 cm⁻¹ and nine tenths below 87, and the lowest three branches carry 44%. With the bulk crystal's tunnelling, the conductivity within such a grain is 0.35 W/(m K) along a, 0.30 along b and 0.33 along c. Tunnelling isn't calculated again for the mean values without four-phonon scattering, with one isotope of each element and in grains, but is held at 0.17 W/(m K).", "By the fitted force constants, the lowest optical mode at Γ is 16 cm⁻¹, with 60% of its kinetic energy on Ag (33% on Ag2 and 27% on Ag1), 21% on Te and 12% on Se; and the lowest mode of the waves that double the cell, at the zone-boundary point q = (1, 0, 0) ≡ (0, 1, 0), is 17 cm⁻¹, with 67% of its kinetic energy on Ag (38% on Ag2 and 29% on Ag1), 21% on Se and 11% on Te. Under 40 cm⁻¹ the fit can be off by tens of cm⁻¹, and can hide a weak instability.", "At 600 K its phonons are strongly damped. Heat then also shifts their frequencies, which is left out, and can change the value by a third or more.", "A separate calculation of its harmonic spectrum, by frozen waves, found no imaginary mode at its own wavevectors."]}, "run_times": {"this_property": ["Drawing of randomly displaced supercells: 2 s on 4 vCPUs (AMD EPYC).", "r²SCAN+rVV10 single point, 162 runs: from 10 s (32 atoms, 2×2×2 k-mesh) to 74 s (40 atoms, 16 k-points) on 16 vCPUs, summing to 48 min.", "r²SCAN+rVV10 single point, 20 runs (24 atoms, 9 k-points): 25 to 36 s each on 4 vCPUs (AMD EPYC), summing to 9.9 min.", "r²SCAN DFPT permittivity and Born charges with their ground state (8 atoms, 180 k-points, further k-points of its own for the field's response): 3.7 min on 16 vCPUs (AMD EPYC).", "phono3py and FourPhonon, phonon Boltzmann transport with three-phonon scattering and randomly sampled four-phonon processes, after a fit of force constants to given forces (8 atoms, 1,386 three-phonon q-points): 4.2 min on 16 vCPUs (AMD EPYC).", "Together these used 15 vCPU-hours."]}}